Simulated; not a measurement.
{"formula": "Ti12AuGa3", "space_group": "Pmmm", "property": "magnetic moments under pressure", "method": {"name": "r²SCAN, from cells of slightly less and more volume with the shape and atoms relaxed, at 0 K", "program": "dft", "known_error": "In our tests of r²SCAN on three strongly magnetic metals, the net moment's fall with pressure was within 12% of the measured one in two of them, but three times too small in YFe₂, and in 29 crystals whose d ln m/d ln V was 1 or more, another meta-GGA found no magnetic order in half, and typically differed by a factor of two in the rest."}, "notes": ["The values leave out spin–orbit coupling."], "caution": "The crystal's structure or ground state is in some doubt; see the notes after the results.", "values": {"log_moment_slope_with_log_volume": 6.74, "hydrostatic_bulk_modulus_GPa": 122}, "structure": {"cell": {"a": 5.061, "b": 5.071, "c": 10.139}, "sites": [["Ti", "2i", 0.2515, 0, 0], ["Ti", "2j", 0.249, 0, 0.5], ["Ti", "2r", 0, 0.5, 0.1246], ["Ti", "2r", 0, 0.5, 0.3754], ["Ti", "4v", 0.5, 0.251, 0.2507], ["Au", "1f", 0.5, 0.5, 0], ["Ga", "1h", 0.5, 0.5, 0.5], ["Ga", "2q", 0, 0, 0.2494]], "relaxed_in": "r²SCAN", "starting_structure": "a calculated one from the Alexandria database"}, "ground_state": {"method": "r²SCAN", "program": "dft", "energy_above_hull_meV_per_atom": 0, "magnetic_order": "antiferromagnetic", "kind_of_order_is_decided_in_this_method": false}, "notes_on_the_results": {"notes": ["With 2% less and more volume (steps of 0.02 in ln V), and the shape and atoms relaxed, in the same magnetic order, the pressure changes by +2.54 and −2.35 GPa, which is a bulk modulus of 122 GPa. Each 1% of volume changes a by 0.33%, b by 0.33% and c by 0.34%.", "The integral of the spin density's size, which is 0.29 μB per atom, changes by −14.13% when squeezed and by +12.82% when stretched, so d ln m/d ln V is 6.74.", "The remaining notes are on the crystal's structure and ground state.", "The magnetic order is undecided, since the lowest states are too close to rank with confidence. DFT often gives a metal weak moments that the real one lacks, so this one's may not be real."]}, "run_times": {"this_property": ["r²SCAN relaxation in a fixed cell, 6 runs (32 atoms, 192 k-points, spin-polarised): from 3.2 min (2 steps) to 9.2 min (3 steps) on 16 vCPUs (Intel Xeon), summing to 38 min."]}}